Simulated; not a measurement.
{"formula": "Nd3RuO7", "space_group": "Amm2", "property": "surface energy and band edges", "of": {"face": "(1 1 1)", "terminations": ["O, with O at 0.55 Å and RuO at 0.67 Å beneath it as cut", "O, with Nd at 0.27 Å, O at 0.56 Å and NdO at 0.85 Å beneath it as cut"]}, "method": {"name": "r²SCAN on a slab", "program": "our DFT code"}, "notes": ["The cut parts a slightly buckled plane of atoms, and a face that ends in the whole plane can have very different values.", "The cut breaks 17.1 Nd–O (2.28 to 3.08 Å) and 3.1 Ru–O (1.98 to 1.99 Å) bonds per nm², for the two new faces together.", "The slab's two sides differ, so its energy and stress are their means, and any pair of numbers is in the order of the terminations.", "The slab is bare and stoichiometric. A learned potential (PET-OMat) chose its cut.", "The remaining notes are on the crystal's structure and ground state.", "Nd is calculated as trivalent, with its 4f electrons held in the core, so their moment and levels are left out. Its PAW file is pslibrary's, regenerated with an added f projector that was set by agreement with VASP.", "r²SCAN can choose the wrong magnetic order, or give one to a crystal that really has none."], "caution": "Some of these results are doubtful; see the notes after them.", "structure": {"cell": {"a": 7.514, "b": 10.922, "c": 7.504}, "sites": [["Nd", "4c", 0.2475, 0, 0], ["Nd", "4d", 0, 0.2184, 0.3386], ["Nd", "4e", 0.5, 0.2252, 0.7234], ["Ru", "4c", 0.2515, 0, 0.5347], ["O", "2a", 0, 0, 0.4583], ["O", "2b", 0.5, 0, 0.6216], ["O", "4d", 0, 0.1331, 0.0582], ["O", "4e", 0.5, 0.1308, 0.0027], ["O", "8f", 0.2111, 0.1248, 0.7229], ["O", "8f", 0.2934, 0.127, 0.3628]], "relaxed_in": "r²SCAN", "starting_structure": "a calculated one from the Materials Project", "slab": {"atoms": 132, "thickness_A": 28.7, "surface_cell": {"a": 6.63, "b": 10.02, "gamma": 76.3}}}, "values": {"mean_surface_energy_J_per_m2": null, "ionisation_energy_eV": null, "electron_affinity_eV": null}, "ground_state": {"method": "r²SCAN", "program": "our DFT code", "energy_above_hull_meV_per_atom": 0, "magnetic_order_without_4f_moments": "antiferromagnetic"}, "notes_on_the_results": {"notes": ["As cut, the slab has an electric field inside, from a polar cut or from charge that passes between its sides, and it wasn't relaxed. Another termination of this face needn't have one. Such a field tilts a slab's levels, and makes its energy depend on its thickness. So its figures are unreliable, and none is given as a value.", "The remaining notes are on the crystal's structure and ground state.", "The crystal's relaxation began in space group Cmcm with 22 atoms in the primitive cell, and didn't keep that symmetry.", "The pattern of the opposed spins is in doubt, since the order that was lowest in rougher runs seems to lack a change of structure by which the ground state gained.", "Without a U, the gap in r²SCAN of a compound with moments on an open d shell can be several times too narrow.", "The ground state leaves out spin–orbit coupling, which is strong on Ru, and can change or remove the moments, and with them the order and any gap."], "on_the_method": {"known_error": "None applies, since it gives no value."}}, "run_times": {"this_property": ["The learned potential PET-OMat, first guess at the structure, which DFT may not use (44 atoms): 11 s on 4 vCPUs (AMD EPYC).", "The learned potential PET-OMat, screening and relaxations of candidate slabs, 5 runs: from 1.9 min (at most 96 atoms, 1 face) to 12 min (at most 200 atoms, 8 faces) on 16 vCPUs (AMD EPYC), summing to 23 min.", "Our DFT code, r²SCAN single point, 26 runs (spin-polarised): from 25 s (44 atoms, 16 k-points) to 21 min (264 atoms, 4 k-points, cell with vacuum) on 16 vCPUs (AMD EPYC), summing to 2.9 h.", "Our DFT code, r²SCAN single point, 8 runs (spin-polarised): from 5.4 min (44 atoms, 378 k-points) to 95 min (264 atoms, 20 k-points, cell with vacuum) on 32 vCPUs, summing to 4.6 h.", "Our DFT code, r²SCAN relaxation in a fixed cell, 8 runs (spin-polarised, cell with vacuum): from 3.4 min (88 atoms, 6 k-points, 8 steps) to 15 min (176 atoms, 4 k-points, 10 steps) on 16 vCPUs (AMD EPYC), summing to 73 min.", "Our DFT code, r²SCAN relaxation in a fixed cell, 4 runs (spin-polarised, cell with vacuum): from 9.2 min (264 atoms, 4 k-points, 6 steps) to 99 min (264 atoms, 9 k-points, 21 steps) on 32 vCPUs, summing to 2.3 h.", "Our DFT code, r²SCAN single point with band energies, 3 runs (spin-polarised): from 29 s (44 atoms, 18 k-points, bands at 1 k-point) to 12 min (132 atoms, 15 k-points, bands at 17 k-points, cell with vacuum) on 16 vCPUs (AMD EPYC), summing to 24 min.", "Our DFT code, r²SCAN single point with band energies, 3 runs (spin-polarised, cell with vacuum): from 13 min (132 atoms, 54 k-points, bands at 17 k-points) to 83 min (264 atoms, 20 k-points, bands at 14 k-points) on 32 vCPUs, summing to 2.0 h.", "Our DFT code, HSE06 single point with band energies (44 atoms, 18 k-points, bands at 1 k-point, spin-polarised): 11 min on 32 vCPUs (AMD EPYC).", "Our DFT code, HSE06 single point, unfinished (88 atoms, 6 k-points, spin-polarised, cell with vacuum): 5.0 h on 32 vCPUs (AMD EPYC).", "Our DFT code, HSE06 single point, out of memory (176 atoms, 4 k-points, spin-polarised, cell with vacuum): 1.9 min on 16 vCPUs (AMD EPYC).", "Together these used 526 vCPU-hours.", "These runs were for 8 cuts of its faces together."]}}